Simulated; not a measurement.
{"formula": "Ru2Ir", "space_group": "C2/m", "property": "orbital make-up of the electronic states", "method": {"name": "r²SCAN, with Löwdin's projections of the states", "program": "our DFT code", "known_error": "In our tests on 61 crystals, our DFT code and VASP agreed within 0.05 eV on a centre and 1 point on a share nine times in ten, but another choice of orbitals often changes a share by 10 to 60% of itself, and typically moves a centre by 0.1 eV, or by 0.3 for an early metal's d and 0.7 for a metal's p."}, "notes": ["Our DFT code projects the states on free atoms' orbitals, made orthogonal by Löwdin's method, and our own script averages over energy, so counts and shares are approximate.", "A shell's centre is the mean energy of the middle 80% of its filled states, over all its element's atoms, and its marks are the means around their 10% and 90% points. Its count includes its share of the bonds, so a formally empty shell has one too.", "Energies are from the Fermi level, and states are counted down to −12 eV. A shell may have gaps between its marks, so its centre is a mean and needn't be a level. Weight in a distant band can pull a mark far out, and the centre too.", "Densities of states are of both spins, and are converged to about 5%, except beside narrow peaks and in dips. Those at the Fermi level are averaged over about 0.1 eV, so beside a steep edge they take in its tail.", "The rest of the states lies in shells that aren't named, such as most elements' outer s, or in no orbital, as between the atoms. Most metals' empty p shells aren't projected on, so their neighbours' counts and shares take in part of that weight.", "These states are calculated without spin–orbit coupling, which would split Ir 5d."], "caution": "The crystal's structure or ground state is in some doubt; see the notes after the results.", "structure": {"cell": {"a": 9.799, "b": 2.713, "c": 6.373, "beta": 103.66}, "sites": [["Ru", "4i", 0.1405, 0, 0.0284], ["Ru", "4i", 0.1955, 0, 0.6409], ["Ir", "4i", 0.4718, 0, 0.6956]], "relaxed_in": "r²SCAN", "starting_structure": "a calculated one from the Alexandria database"}, "values": {"filled_shells": {"Ru 4d": {"electrons_per_atom": 7.1, "centre_eV": -3.43, "lower_mark_eV": -6.2, "upper_mark_eV": -0.9}, "Ir 5d": {"electrons_per_atom": 7.8, "centre_eV": -4.1, "lower_mark_eV": -6.5, "upper_mark_eV": -1.2}}, "states_at_the_fermi_level_per_eV_per_atom": 0.77, "mean_states_per_eV_per_atom_in_ranges_from_the_fermi_level": {"−1.5 to 0 eV": 0.81, "−0.3 to 0 eV": 0.77, "0 to 0.3 eV": 0.83, "0 to 1.5 eV": 1.33}, "shares_at_the_fermi_level_percent": {"Ru 4d": 66, "Ir 5d": 28, "the rest": 6}, "states_at_the_fermi_level_per_eV_per_atom_of_its_element": {"Ru 4d": 0.77, "Ir 5d": 0.66}}, "ground_state": {"method": "r²SCAN", "program": "our DFT code", "energy_above_hull_meV_per_atom": 5, "magnetic_order": "none"}, "notes_on_the_results": {"notes": ["Within 1.5 eV of the Fermi level the density of states, per eV and atom and averaged over about 0.1 eV, is highest (1.90) at +1.25 eV. Within 1.5 eV of the Fermi level it is lowest (0.75) at −0.40 eV.", "The remaining notes are on the crystal's structure and ground state.", "The crystal lies 5 meV per atom above another structure of this formula, one from Alexandria in space group Cmcm."]}, "run_times": {"this_property": ["Our DFT code, r²SCAN single point with density of states (6 atoms, 1,176 k-points, 6,875-point k-mesh for the density of states): 53 s on 16 vCPUs (Intel Xeon)."]}}